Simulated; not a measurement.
{"formula": "MgPd2Au2", "space_group": "C2/m", "property": "relaxed structure and formation energy", "method": {"name": "r²SCAN", "program": "dft", "known_error": "On alloys and other crystals with few anions or none in our tests, it missed measured formation enthalpies by 0.05 eV per atom and volumes by 1.5% on average. Its competing phases and elements may have used any of our builds. Put on one zero, their energies agreed within 0.13 meV per atom in nine of ten, but about one magnetic run in fifty ended in another state."}, "notes": ["A learned potential took the relaxation's first steps, and DFT finished it. No distortion of lower symmetry was looked for, except any that an order of spins or orbitals brings, so the crystal may be unstable against one.", "The values with spin–orbit coupling rest on a further run, with no atom moved. All the others leave it out.", "The hull is built from a list of measured and predicted phases of these elements, in the same method. Most of those were relaxed by a learned potential and then loosely by DFT, which in a few left the potential's cell as it was.", "In our tests the cohesive energies of 22 transition metals missed by 0.4 eV per atom on average, and a compound carries its elements' errors in proportion.", "The states at the Fermi level are averaged over about 0.1 eV.", "A label such as Pd1 counts that element's sites, in the structure's order.", "The formation energy is relative to hcp Mg, fcc Pd (ferromagnetic in r²SCAN, unlike the real metal; the moments lower that metal by about 10 meV per Pd atom) and fcc Au.", "Our list of phases has no other structure of this formula, so none was compared."], "values": {"formation_energy_eV_per_atom": -0.426, "energy_above_hull_meV_per_atom": 41, "cohesive_energy_eV_per_atom": 3.78, "band_gap_eV": 0.0, "states_at_fermi_level_per_eV_per_atom": 0.31, "unenhanced_sommerfeld_coefficient_mJ_per_K2_per_mol_of_atoms": 0.73, "density_g_per_cm3": 12.92, "volume_Å3_per_atom": 16.22, "magnetic_order": "none", "formation_energy_with_spin_orbit_eV_per_atom": -0.431, "band_gap_with_spin_orbit_eV": 0.0, "states_at_fermi_level_with_spin_orbit_per_eV_per_atom": 0.32, "dimensions_of_bonding": 3, "is_polar": false, "nearest_neighbours_Å": {"Mg–Pd": 2.81, "Pd–Au": 2.81, "Pd–Pd": 2.82, "Au–Au": 2.83}, "neighbours": {"Mg": "6 Pd (2 at 2.81, 3 at 2.83 and 1 at 2.87 Å) and 6 Au at 2.82 to 2.88 Å [cuboctahedron]", "Pd1": "3 Mg (2 at 2.81 and 1 at 2.83 Å), 5 Au (1 at 2.81, 2 at 2.83 and 2 at 2.84 Å) and 4 Pd (1 at 2.82, 1 at 2.83 and 2 at 2.86 Å) [cuboctahedron]", "Pd2": "2 Pd at 2.83 and 2.86 Å, 3 Mg (2 at 2.83 and 1 at 2.87 Å) and 7 Au (2 at 2.84 and 5 at 2.85 Å) [cuboctahedron]", "Au1": "7 Pd at 2.81 to 2.85 Å, 3 Mg (1 at 2.82 and 2 at 2.83 Å) and 2 Au at 2.84 and 2.85 Å [cuboctahedron]", "Au2": "4 Au (1 at 2.83, 2 at 2.84 and 1 at 2.85 Å), 5 Pd (2 at 2.84 and 3 at 2.85 Å) and 3 Mg (1 at 2.87 and 2 at 2.88 Å) [cuboctahedron]"}, "lowest_mixture_of_other_formulas": [{"formula": "Mg2Pd3Au3", "space_group": "Pmmm", "share_of_atoms": 0.659, "formation_energy_eV_per_atom": -0.554, "structure_is_from": "OQMD"}, {"formula": "MgPd3Au2", "space_group": "Cmmm", "share_of_atoms": 0.212, "formation_energy_eV_per_atom": -0.414, "structure_is_by_analogy": true}, {"formula": "Pd4Au7", "space_group": "P-1", "share_of_atoms": 0.129, "formation_energy_eV_per_atom": -0.107, "structure_is_by_analogy": true}], "energy_above_that_mixture_meV_per_atom": 41}, "structure": {"cell": {"a": 8.96, "b": 4.017, "c": 9.013, "beta": 90}, "sites": [["Mg", "4i", 0.2463, 0, 0.2458], ["Pd", "4i", 0.3512, 0, 0.9491], ["Pd", "4i", 0.4509, 0, 0.6512], ["Au", "4i", 0.053, 0, 0.8513], ["Au", "4i", 0.15, 0, 0.5498]], "relaxed_in": "r²SCAN", "before_relaxation": {"source": "a calculated one from the Alexandria database", "space_group": "C2/m", "cell": {"a": 9.037, "b": 4.07, "c": 9.083, "beta": 90.11}, "sites": [["Mg", "4i", 0.2464, 0, 0.2457], ["Pd", "4i", 0.351, 0, 0.9494], ["Pd", "4i", 0.4515, 0, 0.6514], ["Au", "4i", 0.0527, 0, 0.8513], ["Au", "4i", 0.1501, 0, 0.5495]]}}, "notes_on_the_results": {"notes": ["No lower state came from starting with parallel spins."]}, "run_times": {"relaxation_and_ground_state": ["The learned potential PET-MAD, first guess at the structure, which DFT may not use (10 atoms): 15 s on 4 vCPUs (AMD EPYC).", "r²SCAN single point, 2 runs (10 atoms): 14 s (192 k-points, light settings) and 16 s (72 k-points, spin-polarised) on 4 vCPUs (AMD EPYC).", "r²SCAN single point, 3 runs (10 atoms): from 6 s (192 k-points, spin-polarised, light settings) to 12 s (576 k-points) on 16 vCPUs (AMD EPYC), summing to 27 s.", "r²SCAN relaxation (10 atoms, 240 k-points, 5 steps): 7 s on 16 vCPUs (AMD EPYC).", "r²SCAN single point with band energies (10 atoms, 300 k-points, bands at 370 k-points): 22 s on 16 vCPUs (AMD EPYC).", "r²SCAN single point with density of states (10 atoms, 144 k-points, 1,152-point k-mesh for the density of states): 11 s on 16 vCPUs (AMD EPYC).", "r²SCAN+SOC single point with density of states (10 atoms, 144 k-points, 1,152-point k-mesh for the density of states): 49 s on 16 vCPUs (AMD EPYC).", "Together these used 34 vCPU-minutes."]}}